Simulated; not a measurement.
{"series": "added S, on bare Ir(111)", "what_changes": "the coverage", "about": "These values are gathered from the members' own records, and the series may have further members that aren't given here. A pair of members is compared in the methods that have both. The methods disagree on it if two put it in opposite orders, each by more than any stated margin, and it's otherwise too close to tell if one is within that margin. Signs are counted likewise. A percentage is null where the mean size is within the margin. Agreement between methods doesn't show that they're right.", "quantities": [{"quantity": "the mean energy of 1/2 S₂(g) → S(surface), in eV", "methods_and_checks": ["r²SCAN+rVV10, on the lowest structures that a search on learned potentials and DFT's relaxations found. A mean or a change counts from the starting surface. RPBE and rev-vdW-DF2 are single points on the r²SCAN+rVV10 structures and lattice, and of those only rev-vdW-DF2 has dispersion. The cell keeps the untreated lattice, so a modified layer can be strained. Energies have no zero-point, thermal or spin–orbit terms, and none is a barrier. Against measurements, r²SCAN+rVV10 overbound atoms on metals by a mean 12% of their bonds (28% for halogens), where RPBE erred by 5%, and its shifts of levels were off by 38%. Both missed our marks."], "members": [{"member": "1.3 per nm², or 1/12 for each (1×1) cell of the unreconstructed face", "note": "The added atoms lie on the surface, and break none of its back bonds.", "r²SCAN+rVV10": -3.34, "RPBE": -2.58, "rev-vdW-DF2": -3.11}, {"member": "3.9 per nm², or 1/4 for each (1×1) cell of the unreconstructed face", "note": "The added atoms lie on the surface, and break none of its back bonds.", "r²SCAN+rVV10": -3.27, "RPBE": -2.48, "rev-vdW-DF2": -3.03}, {"member": "5.2 per nm², or 1/3 for each (1×1) cell of the unreconstructed face", "note": "The added atoms lie on the surface, and break none of its back bonds.", "r²SCAN+rVV10": -3.24, "RPBE": -2.44, "rev-vdW-DF2": -3.0}, {"member": "7.9 per nm², or 1/2 for each (1×1) cell of the unreconstructed face", "note": "The added atoms lie on the surface, and break none of its back bonds.", "r²SCAN+rVV10": -2.6, "RPBE": -1.82, "rev-vdW-DF2": -2.4}, {"member": "11.8 per nm², or 3/4 for each (1×1) cell of the unreconstructed face", "note": "Back bonds broken in the cell: 15. Added atoms that lie beneath a neighbour: 2. Atoms other than H, N, O, S and halogens that lie over 1.2 Å from the starting places that they best match: 4 Ir (up to 1.6 Å; 2 lifted by over 1.5 Å, and at most 1.5).", "r²SCAN+rVV10": -1.91, "RPBE": -1.22, "rev-vdW-DF2": -1.78}, {"member": "15.7 per nm², or 1 for each (1×1) cell of the unreconstructed face", "note": "Back bonds broken in the cell: 33. Added atoms that lie beneath a neighbour: 6. Atoms other than H, N, O, S and halogens that lie over 1.2 Å from the starting places that they best match: 6 Ir (up to 3.8 Å; 4 lifted by over 1.5 Å, and at most 3.4).", "r²SCAN+rVV10": -1.59, "RPBE": -0.95, "rev-vdW-DF2": -1.48}], "agreement": {"margin": 0.03, "all methods": {"on_each_member's_sign": {"agree": 6, "disagree": 0}, "on_each_pair's_order": {"agree": 14, "disagree": 0, "too_close_to_tell": 1}}, "RPBE against r²SCAN+rVV10": {"on_each_member's_sign": {"agree": 6, "disagree": 0}, "on_each_pair's_order": {"agree": 14, "disagree": 0, "too_close_to_tell": 1}, "mean_difference": 0.743, "mean_absolute_difference_as_percent_of_the_mean_size": 28.0, "mean_absolute_difference_in_changes_between_members_as_percent_of_their_mean_size": 8.3}, "rev-vdW-DF2 against r²SCAN+rVV10": {"on_each_member's_sign": {"agree": 6, "disagree": 0}, "on_each_pair's_order": {"agree": 14, "disagree": 0, "too_close_to_tell": 1}, "mean_difference": 0.192, "mean_absolute_difference_as_percent_of_the_mean_size": 7.2, "mean_absolute_difference_in_changes_between_members_as_percent_of_their_mean_size": 7.5}}}, {"quantity": "the change of the work function, in eV", "methods_and_checks": [{"for": ["1.3 per nm², or 1/12 for each (1×1) cell of the unreconstructed face", "3.9 per nm², or 1/4 for each (1×1) cell of the unreconstructed face", "5.2 per nm², or 1/3 for each (1×1) cell of the unreconstructed face", "7.9 per nm², or 1/2 for each (1×1) cell of the unreconstructed face"], "about": "r²SCAN+rVV10, on the lowest structures that a search on learned potentials and DFT's relaxations found. A mean or a change counts from the starting surface. RPBE and rev-vdW-DF2 are single points on the r²SCAN+rVV10 structures and lattice, and of those only rev-vdW-DF2 has dispersion. The cell keeps the untreated lattice, so a modified layer can be strained. Energies have no zero-point, thermal or spin–orbit terms, and none is a barrier. Against measurements, r²SCAN+rVV10 overbound atoms on metals by a mean 12% of their bonds (28% for halogens), where RPBE erred by 5%, and its shifts of levels were off by 38%. Both missed our marks."}, {"for": ["11.8 per nm², or 3/4 for each (1×1) cell of the unreconstructed face", "15.7 per nm², or 1 for each (1×1) cell of the unreconstructed face"], "about": "r²SCAN+rVV10, on the lowest structures that a search on learned potentials and DFT's relaxations found. A mean or a change counts from the starting surface. RPBE and rev-vdW-DF2 are single points on the r²SCAN+rVV10 structures and lattice, and of those only rev-vdW-DF2 has dispersion. The cell keeps the untreated lattice, so a modified layer can be strained. Energies have no zero-point, thermal or spin–orbit terms, and none is a barrier. Against measurements, r²SCAN+rVV10 overbound atoms on metals by a mean 12% of their bonds (28% for halogens), where RPBE erred by 5%, and its shifts of levels were off by 38%. Both missed our marks. A rebuilt layer's shift of levels depends on the structure that its search ended in, which all the methods share. In 76 such layers a second search moved it by a mean 22% (0.24 eV) in r²SCAN+rVV10, and by up to 2 eV, with a change of sign. It moved 78 plain overlayers' shifts by a mean 4%, and seven of those by 0.05 to 0.5 eV."}], "members": [{"member": "1.3 per nm², or 1/12 for each (1×1) cell of the unreconstructed face", "r²SCAN+rVV10": -0.16, "RPBE": -0.16, "rev-vdW-DF2": -0.2}, {"member": "3.9 per nm², or 1/4 for each (1×1) cell of the unreconstructed face", "r²SCAN+rVV10": -0.41, "RPBE": -0.4, "rev-vdW-DF2": -0.5}, {"member": "5.2 per nm², or 1/3 for each (1×1) cell of the unreconstructed face", "r²SCAN+rVV10": -0.5, "RPBE": -0.49, "rev-vdW-DF2": -0.61}, {"member": "7.9 per nm², or 1/2 for each (1×1) cell of the unreconstructed face", "r²SCAN+rVV10": -0.95, "RPBE": -0.92, "rev-vdW-DF2": -1.03}, {"member": "11.8 per nm², or 3/4 for each (1×1) cell of the unreconstructed face", "r²SCAN+rVV10": -0.68, "RPBE": -0.67, "rev-vdW-DF2": -0.79}, {"member": "15.7 per nm², or 1 for each (1×1) cell of the unreconstructed face", "r²SCAN+rVV10": -0.12, "RPBE": -0.11, "rev-vdW-DF2": -0.25}], "agreement": {"margin": 0.03, "all methods": {"on_each_member's_sign": {"agree": 6, "disagree": 0}, "on_each_pair's_order": {"agree": 14, "disagree": 1}}, "RPBE against r²SCAN+rVV10": {"on_each_member's_sign": {"agree": 6, "disagree": 0}, "on_each_pair's_order": {"agree": 15, "disagree": 0}, "mean_difference": 0.0117, "mean_absolute_difference_as_percent_of_the_mean_size": 2.5, "mean_absolute_difference_in_changes_between_members_as_percent_of_their_mean_size": 2.6}, "rev-vdW-DF2 against r²SCAN+rVV10": {"on_each_member's_sign": {"agree": 6, "disagree": 0}, "on_each_pair's_order": {"agree": 14, "disagree": 1}, "mean_difference": -0.0933, "mean_absolute_difference_as_percent_of_the_mean_size": 19.9, "mean_absolute_difference_in_changes_between_members_as_percent_of_their_mean_size": 9.7}}}, {"quantity": "the energy to take off Ir(g), in eV", "methods_and_checks": ["r²SCAN+rVV10. Each value is one local removal from the lowest structure that a search found, with ligands from within 5 Å. What stays behind was only relaxed, so a value is an upper bound, and can jump by several eV between members with the atom that was within reach and how well its hole heals. All the methods share those structures, so their agreement doesn't make such a jump a trend in etching. None has been checked against a measurement. RPBE and rev-vdW-DF2 are single points on the r²SCAN+rVV10 structures and lattice, and of those only rev-vdW-DF2 has dispersion. The cell keeps the untreated lattice, so a modified layer can be strained. Energies have no zero-point, thermal or spin–orbit terms, and none is a barrier."], "members": [{"member": "1.3 per nm², or 1/12 for each (1×1) cell of the unreconstructed face", "note": "Bonds cut: 9 Ir–Ir and 1 Ir–S.", "r²SCAN+rVV10": 9.75, "RPBE": 8.36, "rev-vdW-DF2": 9.69}, {"member": "3.9 per nm², or 1/4 for each (1×1) cell of the unreconstructed face", "note": "Bonds cut: 9 Ir–Ir and 1 Ir–S.", "r²SCAN+rVV10": 9.46, "RPBE": 8.03, "rev-vdW-DF2": 9.4}, {"member": "5.2 per nm², or 1/3 for each (1×1) cell of the unreconstructed face", "note": "Bonds cut: 9 Ir–Ir and 1 Ir–S.", "r²SCAN+rVV10": 9.48, "RPBE": 8.02, "rev-vdW-DF2": 9.4}, {"member": "7.9 per nm², or 1/2 for each (1×1) cell of the unreconstructed face", "note": "Bonds cut: 9 Ir–Ir and 1 Ir–S.", "r²SCAN+rVV10": 8.57, "RPBE": 7.2, "rev-vdW-DF2": 8.55}, {"member": "11.8 per nm², or 3/4 for each (1×1) cell of the unreconstructed face", "note": "Bonds cut: 3 Ir–Ir and 5 Ir–S.", "r²SCAN+rVV10": 8.51, "RPBE": 7.05, "rev-vdW-DF2": 8.38}, {"member": "15.7 per nm², or 1 for each (1×1) cell of the unreconstructed face", "note": "Bonds cut: 6 Ir–Ir and 3 Ir–S.", "r²SCAN+rVV10": 7.81, "RPBE": 6.5, "rev-vdW-DF2": 7.77}], "agreement": {"margin": 0.03, "all methods": {"on_each_member's_sign": {"agree": 6, "disagree": 0}, "on_each_pair's_order": {"agree": 14, "disagree": 0, "too_close_to_tell": 1}}, "RPBE against r²SCAN+rVV10": {"on_each_member's_sign": {"agree": 6, "disagree": 0}, "on_each_pair's_order": {"agree": 14, "disagree": 0, "too_close_to_tell": 1}, "mean_difference": -1.4, "mean_absolute_difference_as_percent_of_the_mean_size": 15.7, "mean_absolute_difference_in_changes_between_members_as_percent_of_their_mean_size": 7.9}, "rev-vdW-DF2 against r²SCAN+rVV10": {"on_each_member's_sign": {"agree": 6, "disagree": 0}, "on_each_pair's_order": {"agree": 14, "disagree": 0, "too_close_to_tell": 1}, "mean_difference": -0.065, "mean_absolute_difference_as_percent_of_the_mean_size": 0.7, "mean_absolute_difference_in_changes_between_members_as_percent_of_their_mean_size": 5.0}}}]}